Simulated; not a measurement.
{"material": "amorphous Ga₁₇Te₅₀S₃₃", "nominal_atomic_percent": {"Ga": 17.0, "S": 33.0, "Te": 50.0}, "how_its_cells_were_made": "A learned potential (a NEP) cooled 6 melts of about 100 atoms (starting temperature 1200 K) at 0.7 K/ps, under 0.3 GPa, and another, PET-MAD, annealed them. VASP, in r²SCAN+rVV10 without spin, then relaxed each glass's atoms and volume at 0 K. The melts were cooled under a load, which was chosen to bring six trial glasses near their measured densities. So fast a quench leaves more disorder than a real glass has, and the composition may really crystallise or unmix.", "caution": "Some of these results are doubtful; see the notes after them.", "cell": "Number 3 of 6. One cell's values scatter about the glass's.", "atoms_in_the_cell": {"Ga": 16, "S": 32, "Te": 48}, "structure": {"method": "A learned potential's quench, last relaxed in r²SCAN+rVV10 by our DFT code.", "cubic_cell_side_angstrom": 14.116, "positions_angstrom": {"Ga": [[7.7, 8.05, 7.03], [10.83, 6.33, 7.84], [2.41, 10.64, 0.93], [4.4, 9.41, 6.16], [10.62, 7.52, 0.17], [0.62, 8.2, 5.79], [11.41, 6.56, 11.09], [3.86, 4.36, 4.05], [5.78, 10.19, 3.1], [12.78, 10.41, 1.15], [7.1, 8.23, 1.1], [13.37, 8.87, 8.8], [11.71, 10.08, 11.93], [1.24, 10.8, 4.41], [9.86, 9.59, 9.09], [6.42, 7.04, 4.47]], "S": [[10.9, 11.26, 10.16], [2.32, 12.54, 5.37], [11.1, 5.05, 6.0], [13.01, 11.34, 13.24], [3.45, 9.79, 8.19], [2.65, 11.83, 13.16], [6.17, 4.79, 4.14], [3.99, 11.51, 2.4], [2.44, 8.42, 0.98], [6.09, 8.14, 13.17], [5.5, 7.39, 6.56], [11.41, 5.71, 13.16], [2.83, 5.22, 5.89], [0.6, 7.35, 7.86], [11.01, 11.62, 2.05], [12.98, 8.33, 11.03], [11.37, 8.59, 7.64], [12.32, 8.25, 1.51], [13.48, 10.04, 5.36], [8.8, 6.8, 1.41], [2.63, 8.93, 4.72], [7.48, 10.39, 1.62], [9.84, 9.18, 12.91], [8.11, 10.14, 7.78], [5.36, 7.94, 2.69], [0.59, 11.31, 2.2], [11.76, 5.11, 9.47], [8.52, 7.68, 4.95], [5.88, 10.82, 5.25], [0.18, 10.99, 8.52], [3.19, 5.44, 2.22], [8.56, 6.47, 8.49]], "Te": [[7.38, 13.34, 2.89], [8.05, 3.67, 11.06], [5.81, 0.19, 7.05], [0.43, 14.0, 5.44], [4.52, 2.71, 7.24], [4.59, 0.21, 11.27], [1.89, 13.95, 0.43], [7.67, 1.58, 4.54], [4.88, 8.93, 9.89], [5.07, 5.95, 13.01], [12.02, 2.71, 2.68], [6.69, 10.98, 10.3], [12.63, 13.13, 7.71], [0.09, 6.36, 3.92], [11.47, 1.32, 6.32], [5.73, 12.03, 12.76], [11.12, 13.84, 4.09], [0.64, 4.18, 5.8], [11.43, 6.52, 4.14], [3.81, 1.77, 4.13], [5.06, 3.85, 9.96], [13.03, 0.64, 9.96], [9.15, 3.17, 2.7], [1.55, 2.01, 7.82], [9.06, 2.67, 8.65], [5.34, 2.38, 14.01], [1.08, 3.82, 9.94], [2.38, 7.69, 12.83], [0.67, 5.64, 13.29], [7.04, 4.53, 0.49], [3.04, 5.69, 9.49], [10.45, 14.07, 11.18], [9.72, 11.87, 5.48], [2.8, 3.86, 0.42], [10.02, 2.37, 12.56], [1.27, 1.61, 2.95], [4.83, 13.78, 1.51], [1.18, 11.48, 10.74], [8.52, 12.52, 13.05], [7.26, 4.03, 6.34], [8.6, 0.62, 0.63], [13.41, 2.64, 12.78], [7.95, 0.15, 8.9], [12.54, 0.91, 0.68], [9.0, 7.73, 10.77], [3.37, 12.74, 9.44], [1.9, 1.62, 12.27], [10.17, 9.96, 3.55]]}}, "density": {"method": "The volume that VASP's r²SCAN+rVV10 gave after the learned potential's quench.", "known_error": "It was about 4% under the measured density in 32 chalcogenide glasses and films.", "g_per_cm3": 4.88}, "thermal_conductivity": {"method": "Calculated by the harmonic theory of Allen and Feldman, in r²SCAN+rVV10 without spin, by our plane-wave PAW DFT code. That relaxed the cell's atoms again at its volume, to 0.003 eV/Å, and found its force constants by perturbation theory, at 420 eV and Γ. They were interpolated to 4×4×4 wavevectors. The long-ranged forces of the Born charges are left out in this cell, where the filled and empty levels at that k-point, which may be a defect's, lie within 0.5 eV, and the levels there are smeared by 0.05 eV. A mode's diffusivity sums its couplings to the others by the heat flux, and we gave that sum's delta function a Gaussian's standard deviation of 0.41 meV, which is four spacings of the lower half of the modes. The modes have Bose–Einstein statistics, and the structure is frozen at every temperature. Anharmonicity, the long free paths of sound waves, any electrons' heat and a film's interfaces are left out.", "known_error": "It usually reads low, and it failed its check on changes. For about 35 chalcogenide glasses and films at room temperature, it gave a median of about 0.75 of the measured value, and 0.6 to 1.15 for eight in ten. Most bulk selenides read about 0.7, as did Ge₂Sb₂Te₅, the best-measured film, while one laboratory's films and two Te-rich glasses mostly read high. It followed the changes among bulk Ge–Ga–Se glasses, but among like tellurides it did worse than assuming none. Other temperatures are unchecked, and many such glasses soften or crystallise below 600 K.", "at_300_k_w_per_m_k": 0.164, "along_x_y_and_z_at_300_k_w_per_m_k": [0.173, 0.128, 0.192], "by_temperature_w_per_m_k": {"100 K": 0.144, "150 K": 0.155, "200 K": 0.16, "250 K": 0.163, "300 K": 0.164, "400 K": 0.166, "500 K": 0.167, "600 K": 0.167}}, "notes_on_the_results": {"caution": ["Some or all of this glass's cells have partly unmixed, into domains about as wide as a cell. So the values can depend on the cell's size, and needn't be a uniform glass's. "]}, "run_times": ["r²SCAN+rVV10 relaxation, perturbation theory and Allen–Feldman sums in our DFT code (96 atoms): 2,553 s on 16 vCPUs (AMD EPYC)."]}